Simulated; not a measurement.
{"formula": "BaPdInSn2", "space_group": "I4mm", "property": "Mössbauer parameters", "of": {"nucleus": "119Sn"}, "method": {"name": "r²SCAN", "program": "dft", "known_error": "In our tests its isomer shifts missed 27 measured ones by 0.12 mm/s on average, and its splittings were typically a quarter off, and too large for tin(II)."}, "notes": ["The parameters are for atoms at rest. Velocities are for the γ ray of 23.87 keV. The splitting has the sign of eQVzz, for the excited level's tabulated quadrupole moment Q of −132 mb (Stone, IAEA, INDC(NDS)-0833, 2021).", "The isomer shift is against CaSnO₃ or SnO₂, from the density at the nucleus by a straight line that is fitted to the measured shifts of 27 sites. How well it ranks similar crystals hasn't been tested.", "Spin–orbit coupling is left out, which can move the gradients at and beside In and Sn. In our tests it moved some heavy elements' by next to nothing, and Bi's in Bi₂Se₃ by over half."], "structure": {"cell": {"a": 4.901, "c": 11.351}, "sites": [["Ba", "2a", 0, 0, 0], ["Pd", "2a", 0, 0, 0.3531], ["In", "2a", 0, 0, 0.5892], ["Sn", "4b", 0, 0.5, 0.2527]], "relaxed_in": "r²SCAN", "starting_structure": "a calculated one from the Open Quantum Materials Database"}, "values": {"sites": {"Sn": {"isomer_shift_mm_per_s": 2.19, "quadrupole_splitting_mm_per_s": -1.46, "Vzz_1e21_V_per_m2": 16.6, "asymmetry": 0.59, "Vzz_axis": "at right angles to c"}}}, "ground_state": {"method": "r²SCAN", "program": "dft", "energy_above_hull_meV_per_atom": 9, "magnetic_order": "none"}, "notes_on_the_results": {"notes": ["By Löwdin's projections, Sn's valence shell holds 1.43 s and 2.59 p electrons, of which the p orbital along the axis of Vzz holds 0.74 electrons, and the two across it 0.93 each on average. These counts move charge from anions to cations, so they compare only between sites with like neighbours, and to about 0.03 electron. In our tests an imbalance of under 0.2 electron followed the gradient poorly. In a few test crystals an s electron was worth about +3.6 mm/s of shift, and a p electron −0.4."]}, "run_times": {"this_property": ["r²SCAN single point with electric field gradients (5 atoms, 3,200 k-points): 21 s on 16 vCPUs (AMD EPYC).", "r²SCAN single point with electric field gradients (5 atoms, 1,600 k-points): 36 s on 4 vCPUs (AMD EPYC).", "r²SCAN single point (5 atoms, 600 k-points): 23 s on 4 vCPUs (AMD EPYC).", "Together these used 9.5 vCPU-minutes."]}}